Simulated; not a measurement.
{"formula": "C13H9FN2O4", "space_group": "P2_1", "property": "refractive index and optical absorption", "method": {"name": "r²SCAN+rVV10 by independent particles, moved to HSE06's gap, without excitons, local fields, phonons or spin–orbit coupling", "program": "dft", "known_error": "In our tests on three crystals of molecules or rare-gas atoms the refractive index was 6 to 9% too high, partly because their relaxed cells are denser than the measured ones."}, "notes": ["Local fields, which are strong in a molecule or a molecular ion, would lower the index most along its bonds, and can halve the birefringence, though they hardly changed a carbonate's.", "The onsets rest on HSE06's gap, which is too narrow in such crystals, and leave out excitons, which lower a real edge and so take back much of that error, or reverse it. In our two tests, that gap lay 0.3 and 0.4 eV above the measured edge of absorption.", "Coordinates of k are in the reciprocal axes of the conventional cell.", "The remaining notes are on the crystal's structure and ground state.", "In a crystal of molecules, the gap in r²SCAN+rVV10 was typically 35 to 45% narrower than by G₀W₀ in our tests."], "values": {"refractive_index_at_long_wavelengths": 1.73, "electronic_permittivity": 3.01, "refractive_index_at_589_nm": 1.77, "refractive_index_at_589_nm_by_polarisation": {"along b": 1.72, "at 39° from a": 1.73, "at 28° from c": 1.86}, "birefringence_at_long_wavelengths": 0.13, "birefringence_at_589_nm": 0.141, "abbe_number": 27, "onset_of_direct_absorption_at_1_per_μm_eV": 4.68, "onset_above_band_gap_eV": 0.54, "onset_of_direct_absorption_at_10_per_μm_eV": 4.93, "direct_absorption_at_589_nm_per_μm": 0, "efficiency_of_an_ideal_solar_cell_0.5_μm_thick_by_direct_absorption_percent": 0.0}, "structure": {"cell": {"a": 7.002, "b": 5.089, "c": 15.743, "beta": 100.83}, "sites": [["C", "2a", 0.049, 0, 0.1677], ["C", "2a", 0.1, 0.635, 0.3837], ["C", "2a", 0.1206, 0.6719, 0.8612], ["C", "2a", 0.1452, 0.497, 0.7271], ["C", "2a", 0.1623, 0.7188, 0.2979], ["C", "2a", 0.1648, 0.8246, 0.9348], ["C", "2a", 0.2346, 0.6742, 0.7979], ["C", "2a", 0.3058, 0.992, 0.4585], ["C", "2a", 0.3295, 0.9842, 0.9431], ["C", "2a", 0.37, 0.816, 0.3166], ["C", "2a", 0.3878, 0.0455, 0.379], ["C", "2a", 0.3977, 0.8321, 0.8054], ["C", "2a", 0.4439, 0.9888, 0.8793], ["H", "2a", 0.0758, 0.8231, 0.984], ["H", "2a", 0.1174, 0.7567, 0.5091], ["H", "2a", 0.3094, 0.2159, 0.3479], ["H", "2a", 0.3687, 0.1058, 1.0003], ["H", "2a", 0.4136, 0.8707, 0.2562], ["H", "2a", 0.4633, 0.6564, 0.3461], ["H", "2a", 0.4295, 0.6158, 0.1129], ["H", "2a", 0.4854, 0.8362, 0.7557], ["H", "2a", 0.4605, 0.6005, 0.6003], ["O", "2a", 0.0095, 0.4339, 0.388], ["O", "2a", 0.1814, 0.9489, 0.1309], ["O", "2a", 0.2006, 0.4365, 0.6618], ["O", "2a", 0.3511, 0.1151, 0.5252], ["N", "2a", 0.0281, 0.9028, 0.2494], ["N", "2a", 0.1698, 0.7899, 0.4537], ["F", "2a", 0.1554, 0.4912, 0.2479]], "relaxed_in": "r²SCAN+rVV10", "starting_structure": "a measured one from the Crystallography Open Database"}, "ground_state": {"method": "r²SCAN+rVV10", "program": "dft", "energy_above_hull_meV_per_atom": 237, "magnetic_order": "none"}, "notes_on_the_results": {"notes": ["Every transition is moved up by 1.25 eV, which makes the least direct gap 4.14 eV, as in HSE06. That is also its band gap, to within 0.02 eV.", "The transition across r²SCAN+rVV10's least direct gap, at the zone-boundary point k = (0, 0, 0.5), is weak: its Kane energy 2|p|²/m is 0.01 eV, as a mean over polarisations. The first transition at that point whose mean Kane energy is 1 eV or more lies 1.50 eV higher.", "Direct absorption that is under 1 per μm, but can still matter in a thick piece, begins at the least direct gap of 4.14 eV.", "Some polarisation reaches 1 per μm at 4.20 eV, and at 4.80 eV all of them do, a spread of 0.60 eV. The first polarisation lies at 33° from c and the last at 29° from a, 39° apart. In between, the strongest absorption falls back to 1.1 per μm, at 4.50 eV.", "Up to 11 eV, the mean ε₂, smoothed by 0.1 eV, has 5 peaks, of which the lowest in energy and the most prominent are 3.1 at 5.1 eV, 4.0 at 6.0 eV, 1.6 at 8.0 eV and 1.6 at 8.7 eV."]}, "run_times": {"this_property": ["HSE06 single point with band energies (58 atoms, 18 k-points, bands at 6 k-points): 85 s on 16 vCPUs (Intel Xeon).", "r²SCAN+rVV10 single point with independent-particle optics (58 atoms, 36 k-points, 18-point k-mesh for the optics, 238 bands, k·p interpolation between the k-points): 62 s on 16 vCPUs (Intel Xeon).", "r²SCAN+rVV10 single point with independent-particle optics (58 atoms, 36 k-points, 1 k-point for the optics, 80 empty bands): 57 s on 16 vCPUs (Intel Xeon).", "Together these used 54 vCPU-minutes."]}}